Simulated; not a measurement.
{"formula": "Ta2NiRh", "space_group": "P4mm", "property": "relaxed structure and formation energy", "method": {"name": "r²SCAN", "program": "dft", "known_error": "On alloys and other crystals with few anions or none in our tests, it missed measured formation enthalpies by 0.05 eV per atom and volumes by 1.5% on average. Its competing phases and elements may have used any of our builds. Put on one zero, their energies agreed within 0.13 meV per atom in nine of ten, but about one magnetic run in fifty ended in another state."}, "notes": ["A learned potential took the relaxation's first steps, and DFT finished it. No distortion of lower symmetry was looked for, except any that an order of spins or orbitals brings, so the crystal may be unstable against one.", "The values with spin–orbit coupling rest on a further run, with no atom moved. All the others leave it out.", "The hull is built from a list of measured and predicted phases of these elements, in the same method. Most of those were relaxed by a learned potential and then loosely by DFT, which in a few left the potential's cell as it was.", "In our tests the cohesive energies of 22 transition metals missed by 0.4 eV per atom on average, and a compound carries its elements' errors in proportion.", "The states at the Fermi level are averaged over about 0.1 eV.", "A label such as Ta1 counts that element's sites, in the structure's order.", "The formation energy is relative to bcc Ta, ferromagnetic fcc Ni and fcc Rh.", "Our list of phases has no other structure of this formula, so none was compared."], "structure": {"cell": {"a": 3.179, "c": 5.971}, "sites": [["Ta", "1a", 0, 0, 0], ["Ta", "1b", 0.5, 0.5, 0.3076], ["Ni", "1a", 0, 0, 0.5104], ["Rh", "1b", 0.5, 0.5, 0.7647]], "relaxed_in": "r²SCAN", "before_relaxation": {"source": "a calculated one from the Alexandria database", "space_group": "P4mm", "cell": {"a": 3.215, "c": 5.985}, "sites": [["Ta", "1a", 0, 0, 0], ["Ta", "1b", 0.5, 0.5, 0.3048], ["Ni", "1a", 0, 0, 0.5086], ["Rh", "1b", 0.5, 0.5, 0.7647]]}}, "values": {"formation_energy_eV_per_atom": -0.38, "energy_above_hull_meV_per_atom": 31, "cohesive_energy_eV_per_atom": 6.88, "band_gap_eV": 0.0, "states_at_fermi_level_per_eV_per_atom": 0.47, "unenhanced_sommerfeld_coefficient_mJ_per_K2_per_mol_of_atoms": 1.11, "density_g_per_cm3": 14.41, "volume_Å3_per_atom": 15.09, "magnetic_order": "none", "formation_energy_with_spin_orbit_eV_per_atom": -0.386, "band_gap_with_spin_orbit_eV": 0.0, "states_at_fermi_level_with_spin_orbit_per_eV_per_atom": 0.47, "dimensions_of_bonding": 3, "is_polar": true, "nearest_neighbours_Å": {"Ta–Ni": 2.55, "Ta–Rh": 2.65}, "neighbours": {"Ta1": "4 Rh at 2.65 Å, 8 Ta (4 at 2.90 and 4 at 3.18 Å) and 2 Ni at 2.92 and 3.05 Å", "Ta2": "4 Ni at 2.55 Å, 2 Rh at 2.73 and 3.24 Å and 8 Ta (4 at 2.90 and 4 at 3.18 Å)", "Ni": "6 Ta (4 at 2.55, 1 at 2.92 and 1 at 3.05 Å) and 4 Rh at 2.71 Å", "Rh": "6 Ta (4 at 2.65, 1 at 2.73 and 1 at 3.24 Å), 4 Ni at 2.71 Å and 4 Rh at 3.18 Å"}, "shortest_distances_of_other_pairs_Å": {"Ni–Ni": 3.18}, "lowest_mixture_of_other_formulas": [{"formula": "Ta3Rh", "space_group": "Pm-3n", "share_of_atoms": 0.467, "formation_energy_eV_per_atom": -0.364, "structure_is_by_analogy": true}, {"formula": "TaNi3", "space_group": "I4/mmm", "share_of_atoms": 0.333, "formation_energy_eV_per_atom": -0.341, "structure_is_from": "the Materials Project"}, {"formula": "TaRh2", "space_group": "I4_1/amd", "share_of_atoms": 0.2, "formation_energy_eV_per_atom": -0.633, "structure_is_from": "our own calculations"}], "energy_above_that_mixture_meV_per_atom": 31}, "notes_on_the_results": {"notes": ["No lower state came from starting with parallel or opposed spins."]}, "run_times": {"relaxation_and_ground_state": ["The learned potential PET-OMat, first guess at the structure, which DFT may not use (4 atoms): 9 s on 4 vCPUs (Intel Xeon).", "r²SCAN single point, 9 runs: from 6 s (4 atoms, 512 k-points, light settings) to 29 s (8 atoms, 256 k-points, spin-polarised, light settings) on 4 vCPUs (AMD EPYC), summing to 2.2 min.", "r²SCAN relaxation (4 atoms, 576 k-points, 5 steps): 16 s on 4 vCPUs (AMD EPYC).", "r²SCAN relaxation (4 atoms, 3,468 k-points, 6 steps): 14 s on 16 vCPUs (AMD EPYC).", "r²SCAN single point with band energies (4 atoms, 720 k-points, bands at 325 k-points): 15 s on 4 vCPUs (AMD EPYC).", "r²SCAN single point with density of states (4 atoms, 2,250 k-points): 14 s on 4 vCPUs (AMD EPYC).", "r²SCAN+SOC single point with density of states (4 atoms, 2,250 k-points): 21 s on 16 vCPUs (AMD EPYC).", "Together these used 22 vCPU-minutes."]}}